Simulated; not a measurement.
{"formula": "MgMnCo", "space_group": "P4mm", "property": "magnetocrystalline anisotropy and orbital moments", "method": {"name": "r²SCAN with spin–orbit coupling, in the projected form, by second variation, summed by tetrahedra", "program": "dft", "known_error": "On 20 ferromagnetic metals in our tests, given their measured structures and orders, it had the measured easy direction for 16 and the anisotropy constant within a factor of two for 10, but another order can reverse its sign. r²SCAN has no unique form for spins that can tilt. On 60 random magnets with small cells, in the DFT code but with smearing, older PAW data and coarser k-meshes, the spin–orbit part in its multicollinear form, which we trust less, differed from the projected form's by a median of 21%, and had the other sign for 6. In the projected form, second variation came within 10% of self-consistent runs for 56 of the 58 of those that had both."}, "notes": ["The anisotropy is for 0 K, and includes the dipolar energy. We haven't tested the orbital moments against measurements.", "The remaining notes are on the crystal's structure and ground state.", "r²SCAN puts the magnetic metals Cr, Fe and Co too low in energy beside many of their compounds, so one that has been made can seem unstable, most of all where that element is among its competing phases.", "r²SCAN can give a metal moments that are too large, or that the real one lacks, and can choose the wrong order.", "r²SCAN's large moments on Mn made several metals' volumes over 5% too large in our tests."], "caution": "The crystal's structure or ground state is in some doubt; see the notes after the results.", "values": {"anisotropy_constant_MJ_per_m3": -0.59, "anisotropy_energy_meV_per_magnetic_atom": -0.081, "easy_plane_at_right_angles_to": "c", "direction_is_clear_of_the_k_point_error": true, "orbital_moments_μB": {"spins along c": {"Mn1": 0.015, "Mn2": 0.014, "Co1": 0.047, "Co2": 0.034}, "spins along a": {"Mn1": 0.013, "Mn2": 0.013, "Co1": 0.046, "Co2": 0.046}}}, "structure": {"cell": {"a": 2.992, "c": 9.814}, "sites": [["Mg", "1a", 0, 0, 0], ["Mg", "1b", 0.5, 0.5, 0.2385], ["Mn", "1a", 0, 0, 0.4356], ["Mn", "1a", 0, 0, 0.7123], ["Co", "1b", 0.5, 0.5, 0.5635], ["Co", "1b", 0.5, 0.5, 0.8429]], "relaxed_in": "r²SCAN", "starting_structure": "a calculated one from the Alexandria database"}, "ground_state": {"method": "r²SCAN", "program": "dft", "energy_above_hull_meV_per_atom": 120, "magnetic_order": "antiferromagnetic", "kind_of_order_is_decided_in_this_method": false}, "notes_on_the_results": {"notes": ["In the calculated order, spins are parallel out to 5.98 Å, and opposed in 1/3 of the Co2–Mn1 pairs at 6.19 Å and in none of the Co1–Mn1 pairs at 6.47 Å. An element's sites are numbered as they come in the structure. The real crystal's pattern can be another.", "Spin–orbit coupling is added to the collinear state by second variation. In r²SCAN the spin moments within atomic spheres are Mg1 ±0.05, Mg2 ±0.03, Mn1 ±3.50, Mn2 ±3.19, Co1 ±1.58, Co2 ±1.19 μB. The magnetic atoms are taken to be those of Mn1, Mn2, Co1 and Co2.", "The spins lie in the plane at right angles to c. Along c they cost 0.081 meV per magnetic atom more, so K = −0.59 MJ/m³, to within about 0.01 from the k-points and how they are summed.", "In meV per magnetic atom, the energy along a less that along c is made of +0.051 from spin–orbit coupling in second variation with smearing, +0.002 from removing the smearing and −0.134 from the dipolar fields between the atoms (without a sample's shape). Half the change in each element's spin–orbit energy is Mg +0.001, Mn +0.016, Co +0.033. That splits what two elements cause together equally between them, and would add up to the first part if second order were exact.", "Orbital moments are means over a site's atoms, projected on orthogonalised (Löwdin) atomic orbitals, in second variation, and positive where parallel to the atom's spin.", "The dipolar part is summed over the spin density of the run without spin–orbit coupling. It leaves out each atom's field on itself, taking an atom to be all the points that lie nearest to it. With touching spheres as the atoms, it would be −0.132 meV per magnetic atom, in place of −0.134.", "In its projected form, r²SCAN sees the spin density only along the direction that is being tested, so a tilt of the spins away from that direction has no exchange field.", "The finest k-mesh has 1,936 points. The directions' energies are summed on it by tetrahedra, which have no smearing but converge more slowly with the k-mesh. The density, the spin and orbital moments and the elements' shares have a Gaussian smearing of 0.1 eV. The PAW data and the cutoff, of 561 eV, are the defaults of the DFT code.", "The remaining notes are on the crystal's structure and ground state.", "The magnetic order is undecided, since the lowest states are too close to rank with confidence."]}, "run_times": {"this_property": ["r²SCAN single point (12 atoms, 242 k-points, spin-polarised): 54 s on 4 vCPUs (Intel Xeon).", "NumPy and SciPy, dipolar sum over the spin density: 7 s on 4 vCPUs (Intel Xeon).", "r²SCAN single point with force-theorem magnetic anisotropy, continued from the converged state, 2 runs (12 atoms, 242 k-points, spin-polarised): 3.7 min and 13 min (1,936-point k-mesh for the non-self-consistent bands) on 4 vCPUs (Intel Xeon).", "Together these used 72 vCPU-minutes."]}}